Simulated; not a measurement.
{"formula": "CaFe6Ge6", "space_group": "P6/mmm", "property": "orbital make-up of the electronic states", "method": {"name": "r²SCAN, with Löwdin's projections of the states", "program": "our DFT code", "known_error": "In our tests on 61 crystals, our DFT code and VASP agreed within 0.05 eV on a centre and 1 point on a share nine times in ten, but another choice of orbitals often changes a share by 10 to 60% of itself, and typically moves a centre by 0.1 eV, or by 0.3 for an early metal's d and 0.7 for a metal's p."}, "notes": ["Our DFT code projects the states on free atoms' orbitals, made orthogonal by Löwdin's method, and our own script averages over energy, so counts and shares are approximate.", "A shell's centre is the mean energy of the middle 80% of its filled states, over all its element's atoms, and its marks are the means around their 10% and 90% points. Its count includes its share of the bonds, so a formally empty shell has one too.", "Energies are from the Fermi level, and states are counted down to −12 eV, or −17 for Ge 4s and Ge 4p. A shell may have gaps between its marks, so its centre is a mean and needn't be a level. Weight in a distant band can pull a mark far out, and the centre too.", "Densities of states are of both spins, and are converged to about 5%, except beside narrow peaks and in dips. Those at the Fermi level are averaged over about 0.1 eV, so beside a steep edge they take in its tail.", "The rest of the states lies in shells that aren't named, such as most elements' outer s, or in no orbital, as between the atoms. Most metals' empty p shells aren't projected on, so their neighbours' counts and shares take in part of that weight.", "The empty d shell of Ca is projected on for the shares, and not for the counts.", "The d shell of Ca is wide enough to take in part of the neighbours' states, so its weight at the Fermi level can be too high.", "The remaining notes are on the crystal's structure and ground state.", "r²SCAN puts the magnetic metals Cr, Fe and Co too low in energy beside many of their compounds, so one that has been made can seem unstable, most of all where that element is among its competing phases.", "r²SCAN can give a metal moments that are too large, or that the real one lacks, and can choose the wrong order."], "structure": {"cell": {"a": 5.12, "c": 8.164}, "sites": [["Ca", "1a", 0, 0, 0], ["Fe", "6i", 0.5, 0, 0.2507], ["Ge", "2c", "1/3", "2/3", 0], ["Ge", "2d", "1/3", "2/3", 0.5], ["Ge", "2e", 0, 0, 0.3466]], "relaxed_in": "r²SCAN", "starting_structure": "a guess, made by putting other elements into another crystal's structure, and relaxing or resizing it with learned potentials"}, "values": {"filled_shells": {"Fe 3d": {"electrons_per_atom": 6.8, "centre_eV": -2.85, "lower_mark_eV": -4.9, "upper_mark_eV": -1.0}, "Ge 4s": {"electrons_per_atom": 1.5, "centre_eV": -9.19, "lower_mark_eV": -11.8, "upper_mark_eV": -4.2}, "Ge 4p": {"electrons_per_atom": 3.1, "centre_eV": -3.88, "lower_mark_eV": -8.0, "upper_mark_eV": -1.1}}, "states_at_the_fermi_level_per_eV_per_atom": 0.26, "mean_states_per_eV_per_atom_in_ranges_from_the_fermi_level": {"−1.5 to 0 eV": 0.61, "−0.3 to 0 eV": 0.35, "0 to 0.3 eV": 0.28, "0 to 1.5 eV": 0.7}, "shares_at_the_fermi_level_percent": {"Fe 3d": 67, "Ge 4p": 19, "Ca 3d": 5, "Ge 4s": 4, "the rest": 5}, "states_at_the_fermi_level_per_eV_per_atom_of_its_element": {"Ca 3d": 0.17, "Fe 3d": 0.38, "Ge 4s": 0.023, "Ge 4p": 0.11}}, "ground_state": {"method": "r²SCAN", "program": "our DFT code", "energy_above_hull_meV_per_atom": 26, "magnetic_order": "antiferromagnetic"}, "notes_on_the_results": {"notes": ["Within 1.5 eV of the Fermi level the density of states, per eV and atom and averaged over about 0.1 eV, is highest (1.37) at +1.25 eV. Within 1.5 eV of the Fermi level it is lowest (0.25) at +0.05 eV."]}, "run_times": {"this_property": ["Our DFT code, r²SCAN single point with density of states, 2 runs (13 atoms, 320 k-points, 1,800-point k-mesh for the density of states, spin-polarised): 61 to 65 s each on 16 vCPUs (AMD EPYC).", "Of these, the runs added for the analysis of the shells (methods run: r²SCAN) used 17 vCPU-minutes.", "Of these, the runs added for the analysis of the Fermi level (methods run: r²SCAN) used 16 vCPU-minutes.", "A calculation may also rest on runs that weren't added for it."]}}